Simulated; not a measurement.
{"formula": "NpH2Br", "space_group": "R-3m", "property": "refractive index and optical absorption", "method": {"name": "r²SCAN+rVV10 by independent particles, moved to HSE06's gap, without excitons, local fields, phonons or spin–orbit coupling", "program": "dft", "known_error": "We have no test on magnets, and in our tests on 54 other crystals with direct gaps over 1.2 eV, it missed the refractive index measured below the gap by 3% on average."}, "notes": ["Spin–orbit coupling, which is left out, splits a partly filled f shell, and may change the gap and this spectrum markedly.", "The onsets share the error of HSE06's gap. We have no test on such magnets, and in our tests on four magnetic dioxides of actinides HSE06 missed the measured gap by 0.3 eV on average.", "Coordinates of k are in the reciprocal axes of the conventional cell.", "The remaining notes are on the crystal's structure and ground state.", "A partly filled 5f shell has several states in r²SCAN, and a calculation can end in one that is up to 0.1 eV per atom above the lowest, with another gap and another ranking of the magnetic orders.", "The ground state's moments on neptunium are the spins alone, without the orbital moments that spin–orbit coupling brings. The real moments on neptunium, and their order, may be quite different, or they may vanish.", "r²SCAN puts the filled 5f levels of neptunium too high and the empty ones too low, so the real gap may be much wider than r²SCAN's.", "With spin–orbit coupling a gap in r²SCAN+rVV10 is usually too narrow, so it needn't be nearer the real one than the gap without.", "r²SCAN+rVV10 can choose the wrong magnetic order, or give one to a crystal that really has none."], "caution": "Some of these results are doubtful; see the notes after them.", "values": {"refractive_index_at_long_wavelengths": 2.31, "electronic_permittivity": 5.33, "refractive_index_at_589_nm": 2.5, "refractive_index_at_589_nm_by_polarisation": {"across c": 2.57, "along c": 2.36}, "birefringence_at_long_wavelengths": 0.147, "birefringence_at_589_nm": 0.253, "abbe_number": null, "onset_of_direct_absorption_at_1_per_μm_eV": 2.75, "onset_above_band_gap_eV": 0.07, "onset_of_direct_absorption_at_10_per_μm_eV": 2.79, "direct_absorption_at_589_nm_per_μm": 0, "efficiency_of_an_ideal_solar_cell_0.5_μm_thick_by_direct_absorption_percent": 7.7}, "structure": {"cell": {"a": 3.871, "c": 31.203}, "sites": [["Np", "6c", 0, 0, 0.114], ["H", "6c", 0, 0, 0.1878], ["H", "6c", 0, 0, 0.4541], ["Br", "6c", 0, 0, 0.2833]], "relaxed_in": "r²SCAN+rVV10", "starting_structure": "a calculated one, made by putting other elements into a structure from the Materials Project or the Crystallography Open Database and relaxing it with the learned potential PET-OMat"}, "ground_state": {"method": "r²SCAN+rVV10", "program": "dft", "energy_above_hull_meV_per_atom": 4, "magnetic_order": "antiferromagnetic"}, "notes_on_the_results": {"notes": ["Every transition is moved up by 1.31 eV, which makes the least direct gap 2.75 eV, as in HSE06. The band gap in HSE06 is 2.67 eV, and without phonons nothing is absorbed between the two.", "The transition across r²SCAN+rVV10's least direct gap, at a point near k = (0.19, 0.41, 1), is weak: its Kane energy 2|p|²/m is 0.07 eV, as a mean over polarisations (0.10 across c and 0.03 along c). No transition at that point up to 3.0 eV higher has a mean Kane energy of 1 eV. But absorption is strong just above that gap, so the transition across the least direct gap doesn't describe the edge.", "The polarisations' onsets lie close together: their spread, from where one reaches 1 per μm to where all do, is 0.03 eV.", "Up to 10 eV, the mean ε₂, smoothed by 0.1 eV, has peaks of 5.2 at 2.9 eV and 5.4 at 7.4 eV.", "The mean index rises by 0.3003 from 656 to 486 nm, for an Abbe number of 5.0, which doesn't count, since the crystal absorbs at or near those wavelengths.", "Sunlight (AM1.5G) offers 4.3 mA/cm² above the band gap of 2.67 eV, of which a film 500 nm thick on a mirror, with no reflection at its front, absorbs 3.6 by direct transitions. With only the radiative loss of a perfect absorber with that gap, a film's efficiency would be 7.7%.", "In a magnet one shift for all transitions is crude, and those within an ion's own shell, which colour many such crystals, are missing. Its magnetic order, with its orbitals, has less symmetry than the given structure, and so adds to any difference between polarisations. Domains, or warmth, would average that part out. Local fields would lower the index and the absorption most for light polarised perpendicular to its layers. In our tests on four layered semiconductors, that index less the one within the layers was 0.2 to 0.6 too high, so a large birefringence may be half the real one, and a small one many times too small or of the wrong sign. With Np, spin–orbit coupling could lower the edge by anything from almost nothing to about 1.2 eV, and no value from this spectrum is corrected for that. If p, d or f levels of Np form a band edge, spin–orbit coupling mixes them, which can brighten a weak or forbidden transition, though not one that parity forbids. r²SCAN+rVV10 misplaces the f levels of Np, so the transitions from or to them are unreliable.", "The order of its spins splits polarisations that the given structure makes alike, so the spread of the onsets is unsure, and the birefringence may owe something to that order.", "The remaining notes are on the crystal's structure and ground state.", "A distortion to a lower symmetry strains the crystal by up to 0.3% and shifts atoms by up to 0.06 Å, which is averaged out in the structure that is given."]}, "run_times": {"this_property": ["HSE06 single point with band energies, 2 runs (8 atoms, 54 k-points, bands at 10 k-points, spin-polarised): 3.1 min each on 16 vCPUs (AMD EPYC).", "PBEsol+U single point, 2 runs (8 atoms, 30 k-points, spin-polarised): 9 to 26 s each on 4 vCPUs (AMD EPYC).", "PBEsol+U search for the lowest filling of the orbitals (8 atoms, 30 k-points, spin-polarised, light settings): 24 s on 4 vCPUs (AMD EPYC).", "r²SCAN+rVV10 single point with independent-particle optics, 2 runs (8 atoms, 300 k-points, spin-polarised): 42 s (1 k-point for the optics, 36 empty bands) and 2.5 min (52 empty bands, k·p interpolation between the k-points) on 16 vCPUs (AMD EPYC).", "Together these used 2.6 vCPU-hours."]}}